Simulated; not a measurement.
{"material": "amorphous Ge₂₄Sb₈Te₆₈", "nominal_atomic_percent": {"Ge": 24.0, "Sb": 8.0, "Te": 68.0}, "how_its_cells_were_made": "A learned potential (a NEP) cooled 6 melts of about 100 atoms (starting temperature 1200 K) at 0.7 to 2.1 K/ps, under 0.3 GPa, and another, PET-MAD, annealed them. VASP, in r²SCAN+rVV10 without spin, then relaxed each glass's atoms and volume at 0 K. The melts were cooled under a load, which was chosen to bring six trial glasses near their measured densities. So fast a quench leaves more disorder than a real glass has, and the composition may really crystallise or unmix.", "cell": "Number 5 of 6. One cell's values scatter about the glass's.", "atoms_in_the_cell": {"Ge": 24, "Sb": 8, "Te": 68}, "structure": {"method": "A learned potential's quench, last relaxed in r²SCAN+rVV10 by our DFT code.", "cubic_cell_side_angstrom": 15.206, "positions_angstrom": {"Ge": [[6.49, 12.91, 3.2], [7.21, 3.67, 10.03], [2.05, 10.05, 7.14], [6.51, 6.04, 5.61], [1.39, 7.12, 11.51], [9.44, 4.76, 7.16], [11.75, 8.73, 14.17], [14.46, 14.94, 14.99], [2.33, 3.0, 4.31], [0.61, 10.2, 4.06], [0.27, 5.79, 6.34], [7.15, 0.11, 10.32], [0.68, 14.3, 8.78], [11.18, 8.45, 2.84], [10.43, 10.54, 11.38], [6.04, 5.79, 1.43], [0.04, 12.27, 2.59], [0.28, 2.31, 6.89], [9.91, 10.29, 14.86], [13.34, 6.5, 14.28], [7.43, 3.31, 14.43], [9.15, 12.6, 8.46], [4.53, 3.88, 1.58], [12.66, 4.72, 8.97]], "Sb": [[14.35, 1.7, 11.88], [7.65, 14.21, 15.05], [14.05, 8.55, 8.92], [9.85, 11.86, 3.53], [4.12, 0.23, 1.92], [1.21, 9.33, 14.7], [2.69, 6.91, 3.54], [9.53, 1.22, 7.49]], "Te": [[5.29, 7.21, 14.55], [4.06, 13.45, 3.89], [11.11, 5.9, 3.46], [5.65, 7.5, 9.52], [9.17, 1.43, 13.95], [3.57, 11.31, 8.76], [10.18, 12.94, 14.75], [12.87, 15.19, 1.86], [14.73, 3.44, 4.65], [3.0, 13.83, 7.56], [8.38, 9.6, 12.82], [5.96, 7.48, 3.39], [2.76, 1.6, 6.82], [3.06, 4.96, 11.72], [2.01, 4.48, 1.85], [7.44, 11.35, 5.02], [4.3, 11.55, 14.35], [6.96, 13.2, 11.91], [1.55, 0.61, 10.77], [4.89, 2.6, 14.55], [9.38, 1.58, 10.36], [10.62, 9.23, 9.17], [14.89, 12.24, 9.95], [0.95, 6.48, 14.16], [11.65, 4.56, 13.04], [14.97, 11.13, 6.39], [5.17, 2.3, 3.57], [9.44, 5.51, 9.58], [12.79, 10.47, 12.51], [13.16, 9.08, 1.22], [4.49, 4.95, 9.36], [12.75, 6.8, 7.15], [7.17, 14.22, 7.88], [13.01, 14.66, 12.82], [13.93, 0.36, 7.64], [5.18, 1.63, 10.72], [13.87, 6.64, 11.01], [1.05, 12.96, 0.23], [7.33, 5.07, 12.49], [8.88, 9.09, 1.74], [1.52, 7.73, 8.29], [10.47, 14.21, 5.0], [5.52, 8.26, 6.89], [13.26, 5.08, 1.49], [3.15, 9.87, 4.75], [12.72, 12.43, 1.75], [7.47, 3.05, 6.74], [3.11, 5.31, 5.79], [0.5, 1.96, 14.36], [11.52, 3.12, 0.22], [11.44, 12.99, 7.3], [4.49, 14.12, 13.13], [9.95, 13.09, 10.93], [9.84, 6.85, 13.18], [9.15, 6.88, 5.65], [1.84, 13.04, 11.81], [3.71, 8.97, 0.89], [8.36, 4.67, 1.25], [0.21, 4.18, 8.69], [15.05, 7.68, 3.87], [8.19, 10.17, 8.35], [0.7, 14.11, 4.37], [2.31, 10.02, 12.22], [8.1, 14.93, 2.61], [11.48, 9.99, 4.92], [1.35, 0.83, 2.49], [11.52, 3.26, 6.62], [6.57, 11.56, 0.92]]}}, "density": {"method": "The volume that VASP's r²SCAN+rVV10 gave after the learned potential's quench.", "known_error": "It was about 4% under the measured density in 32 chalcogenide glasses and films.", "g_per_cm3": 5.38}, "thermal_conductivity": {"method": "Calculated by the harmonic theory of Allen and Feldman, in r²SCAN+rVV10 without spin, by our plane-wave PAW DFT code. That relaxed the cell's atoms again at its volume, to 0.003 eV/Å, and found its force constants by perturbation theory, at 300 eV and Γ. They were interpolated to 4×4×4 wavevectors. The long-ranged forces of the Born charges are left out in this cell, where the filled and empty levels at that k-point, which may be a defect's, lie within 0.5 eV, and the levels there are smeared by 0.05 eV. A mode's diffusivity sums its couplings to the others by the heat flux, and we gave that sum's delta function a Gaussian's standard deviation of 0.28 meV, which is four spacings of the lower half of the modes. The modes have Bose–Einstein statistics, and the structure is frozen at every temperature. Anharmonicity, the long free paths of sound waves, any electrons' heat and a film's interfaces are left out.", "known_error": "It usually reads low, and it failed its check on changes. For about 35 chalcogenide glasses and films at room temperature, it gave a median of about 0.75 of the measured value, and 0.6 to 1.15 for eight in ten. Most bulk selenides read about 0.7, as did Ge₂Sb₂Te₅, the best-measured film, while one laboratory's films and two Te-rich glasses mostly read high. It followed the changes among bulk Ge–Ga–Se glasses, but among like tellurides it did worse than assuming none. Other temperatures are unchecked, and many such glasses soften or crystallise below 600 K.", "at_300_k_w_per_m_k": 0.125, "along_x_y_and_z_at_300_k_w_per_m_k": [0.111, 0.13, 0.133], "by_temperature_w_per_m_k": {"100 K": 0.118, "150 K": 0.122, "200 K": 0.124, "250 K": 0.124, "300 K": 0.125, "400 K": 0.125, "500 K": 0.125, "600 K": 0.126}}, "notes_on_the_results": {"remarks": ["2 of the 6 melts showed Bragg peaks at first, and ended amorphous only when cooled again, faster."]}, "run_times": ["r²SCAN+rVV10 relaxation, perturbation theory and Allen–Feldman sums in our DFT code (100 atoms): 3,027 s on 16 vCPUs (AMD EPYC)."]}